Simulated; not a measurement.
{"formula": "Zr5Co2Pt", "space_group": "I4/mcm", "property": "plasma frequency and Fermi velocity", "method": {"name": "r²SCAN", "program": "The DFT code and BoltzTraP2 26.3.1", "known_error": "In our tests on 28 metals, its plasma frequencies missed the measured ones by 13% in the median and were mostly too high, most of all in the magnets Fe and FeSn, at 1.7 and 2.6 times the measured."}, "notes": ["BoltzTraP2 interpolated the bands from 1221 irreducible k-points. The sums over the Fermi surface are at 300 K, without spin–orbit coupling. The plasma frequency is Drude's, unscreened. All electrons are taken to have one mean free path λ, which isn't calculated. Correlations that make electrons heavier are left out.", "The remaining notes are on the crystal's structure and ground state.", "r²SCAN puts the magnetic metals Cr, Fe and Co too low in energy beside many of their compounds, so one that has been made can seem unstable, most of all where that element is among its competing phases."], "values": {"plasma_frequency_eV": 2.49, "rms_fermi_velocity_1e5_m_per_s": 2.03, "resistivity_times_mean_free_path_1e-16_ohm_m2": 17.8, "lowest_plasma_frequency_eV": 1.91, "highest_plasma_frequency_eV": 2.74, "resistivity_times_mean_free_path_along_best_axis_1e-16_ohm_m2": 15.2, "resistivity_times_mean_free_path_along_worst_axis_1e-16_ohm_m2": 26.7}, "structure": {"cell": {"a": 6.81, "c": 12.764}, "sites": [["Zr", "4c", 0, 0, 0], ["Zr", "16l", 0.163, 0.663, 0.1419], ["Co", "8h", 0.3678, 0.8678, 0], ["Pt", "4a", 0, 0, 0.25]], "relaxed_in": "r²SCAN", "starting_structure": "a calculated one from the Alexandria database"}, "ground_state": {"method": "r²SCAN", "program": "dft", "energy_above_hull_meV_per_atom": 68, "magnetic_order": "none"}, "notes_on_the_results": {"notes": ["The plasma frequency is 2.74 eV in the ab plane and 1.91 along c, with a root mean square of 2.49. On their own k-mesh, these sums have 1.06 states per eV and atom at the Fermi level.", "The resistivity times λ is 15.2 × 10⁻¹⁶ Ω m² in the ab plane and 26.7 along c, with a harmonic mean of 17.8."]}, "run_times": {"this_property": ["r²SCAN single point with band energies, 10 runs (16 atoms, 147 k-points): from 14 s (bands at 84 k-points) to 1.8 min (bands at 611 k-points) on 16 vCPUs (Intel Xeon), summing to 8.1 min.", "BoltzTraP2, band interpolation and Boltzmann transport, 5 runs (16 atoms): from 5 s (11 bands, 30 irreducible k-points) to 12 s (12 bands, 1,221 irreducible k-points) on 4 vCPUs (AMD EPYC), summing to 33 s.", "Together these used 2.2 vCPU-hours."]}}